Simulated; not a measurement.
{"formula": "Ba3Ge5", "space_group": "Cmcm", "property": "relaxed structure and formation energy", "method": {"name": "r²SCAN", "program": "dft", "known_error": "On alloys and other crystals with few anions or none in our tests, it missed measured formation enthalpies by 0.05 eV per atom and volumes by 1.5% on average. Its competing phases and elements may have used one too. Put on one zero, their energies agreed within 0.13 meV per atom in nine of ten, but about one magnetic run in fifty ended in another state."}, "notes": ["A learned potential took the relaxation's first steps, and DFT finished it. No distortion of lower symmetry was looked for, except any that an order of spins or orbitals brings, so the crystal may be unstable against one.", "The hull is built from a list of measured and predicted phases of these elements, in the same method. Most of those were relaxed by a learned potential and then loosely by DFT, which in a few left the potential's cell as it was.", "The states at the Fermi level are averaged over about 0.1 eV.", "A label such as Ba1 counts that element's sites, in the structure's order.", "The formation energy is relative to bcc Ba and diamond Ge.", "Our list of phases has no other structure of this formula, so none was compared."], "values": {"formation_energy_eV_per_atom": -0.643, "energy_above_hull_meV_per_atom": 13, "cohesive_energy_eV_per_atom": 3.83, "band_gap_eV": 0.0, "states_at_fermi_level_per_eV_per_atom": 0.44, "unenhanced_sommerfeld_coefficient_mJ_per_K2_per_mol_of_atoms": 1.04, "density_g_per_cm3": 5.51, "volume_Å3_per_atom": 29.22, "magnetic_order": "none", "dimensions_of_bonding": 3, "is_polar": false, "nearest_neighbours_Å": {"Ge–Ge": 2.61, "Ba–Ge": 3.38}, "neighbours": {"Ba1": "9 Ge at 3.38 to 3.71 Å", "Ba2": "10 Ge at 3.40 to 3.60 Å", "Ge1": "4 Ge (2 at 2.61 and 2 at 2.67 Å) and 5 Ba (4 at 3.45 and 1 at 3.62 Å)", "Ge2": "3 Ge (2 at 2.61 and 1 at 2.67 Å) and 6 Ba at 3.38 to 3.62 Å", "Ge3": "3 Ge at 2.61 Å and 6 Ba at 3.40 to 3.71 Å [1 more Ge at 3.70 Å]"}, "lowest_mixture_of_other_formulas": [{"formula": "BaGe2", "space_group": "Pnma", "share_of_atoms": 0.562, "formation_energy_eV_per_atom": -0.631, "structure_is_from": "the Materials Project"}, {"formula": "Ba3Ge4", "space_group": "P4_2/mnm", "share_of_atoms": 0.438, "formation_energy_eV_per_atom": -0.687, "structure_is_from": "the Materials Project"}], "energy_above_that_mixture_meV_per_atom": 13}, "structure": {"cell": {"a": 10.362, "b": 8.686, "c": 10.388}, "sites": [["Ba", "4c", 0, 0.1544, 0.25], ["Ba", "8e", 0.2892, 0, 0], ["Ge", "4c", 0, 0.5716, 0.25], ["Ge", "8f", 0, 0.2045, 0.5732], ["Ge", "8g", 0.1785, 0.7843, 0.25]], "relaxed_in": "r²SCAN", "before_relaxation": {"source": "a calculated one from the Materials Project", "space_group": "Cmcm", "cell": {"a": 10.409, "b": 8.706, "c": 10.421}, "sites": [["Ba", "4c", 0, 0.155, 0.25], ["Ba", "8e", 0.2894, 0, 0], ["Ge", "4c", 0, 0.5731, 0.25], ["Ge", "8f", 0, 0.2052, 0.5737], ["Ge", "8g", 0.1781, 0.7856, 0.25]]}}, "notes_on_the_results": {"notes": ["The Ba₃Ge₄ in the mixture lies 2 meV per atom below a measured form, which is in space group Cmmm (COD 1537183).", "The relaxed crystal is itself among the listed phases, one from the Materials Project, and the Materials Project or the COD lists a sample in its space group.", "No lower state came from starting with parallel or opposed spins."]}, "run_times": {"relaxation_and_ground_state": ["r²SCAN single point, 2 runs (16 atoms): 16 s (72 k-points, light settings) and 26 s (32 k-points, spin-polarised) on 4 vCPUs (AMD EPYC).", "r²SCAN single point, 8 runs: from 10 s to 20 s (both of those: 16 atoms, 72 k-points, spin-polarised, light settings) on 16 vCPUs (AMD EPYC), summing to 2.1 min.", "r²SCAN relaxation (16 atoms, 96 k-points, 5 steps): 18 s on 16 vCPUs (AMD EPYC).", "r²SCAN single point with band energies (16 atoms, 108 k-points, bands at 109 k-points): 23 s on 16 vCPUs (AMD EPYC).", "Together these used 47 vCPU-minutes."]}}